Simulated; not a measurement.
{"formula": "Ca2P2S6", "space_group": "P2_1/c", "property": "point defect", "of": {"defect": "As on S's site", "site": ["S", "4e", 0.2748, 0.6933, 0.9531]}, "method": {"name": "HSE06 supercell at one k-point, with the atoms held where r²SCAN left them after a search in PBEsol, and corrected for its size", "program": "VASP 6.6.1, with our DFT code for the band gap and the permittivities, and pydefect 0.10.1 for the correction", "known_error": "Only two deep acceptors' levels were checked, which were 0.06 and 0.13 eV deeper than measured."}, "notes": ["The remaining notes are on the crystal's structure and ground state.", "The gap in r²SCAN is typically 20 to 30% too narrow, by our tests."], "caution": "Some of these results are doubtful; see the notes after them.", "structure": {"cell": {"a": 6.575, "b": 7.316, "c": 11.135, "beta": 124.07}, "sites": [["Ca", "4e", 0.2134, 0.1193, 0.2525], ["P", "4e", 0.1351, 0.6087, 0.0659], ["S", "4e", 0.0797, 0.1937, 0.9324], ["S", "4e", 0.2748, 0.6933, 0.9531], ["S", "4e", 0.3832, 0.0067, 0.7592]], "relaxed_in": "r²SCAN", "starting_structure": "a calculated one from the Materials Project"}, "values": {"host_band_gap_eV": 4.22, "stable_charges": [3, 1, 0, -1], "further_charges_may_be_stable": true, "transition_levels": [{"charges": "+3/+1", "above_valence_band_eV": 0.53, "below_conduction_band_eV": 3.7}, {"charges": "+1/0", "above_valence_band_eV": 1.59, "below_conduction_band_eV": 2.63}, {"charges": "0/-1", "above_valence_band_eV": 1.83, "below_conduction_band_eV": 2.4}]}, "ground_state": {"method": "r²SCAN", "program": "our DFT code", "energy_above_hull_meV_per_atom": 0, "magnetic_order": "none"}, "notes_on_the_results": {"notes": ["Charges from +3 to −1 were calculated, in a supercell of 60 atoms whose images lie 9.8 Å apart. There, at one mean-value k-point, away from Γ, VASP relaxed 16 defect structures with PBEsol, and then, with r²SCAN, the best at each charge that the defect held. A relaxation stops, often at its first step in the second functional, once it is predicted to gain under 4 meV more in the first or 8 meV in the second, and that gain is counted. One that runs out of steps may have up to 50 meV left. The size correction (after Kumagai and Oba) uses a static permittivity of 8.8 to 11.6 by axis. Of three sites it is on the one that is lowest at a charge of −1, by 0.08 and 0.14 eV in PBEsol. Its other charges were started only there, and on another site its levels may differ.", "VASP then ran HSE06 on five of the defect's structures and on the perfect cell, with the atoms held. Those are the states that were stable in r²SCAN or might become so, and the hybrid hasn't tested any other charge. The valence-band top is the perfect cell's highest level, moved by r²SCAN's step from its k-point to the true top, and the gap of 4.2 eV is HSE06's by our DFT code.", "As the Fermi level rises through the gap, the defect's charge goes from +3 to +1, then 0, then −1. (+3/+1) lies 0.53 eV above the valence-band top and 3.70 eV below the conduction-band bottom. It takes more than one electron at once, but there the charge +2 lies 0.01 eV higher, so near that a negative U isn't shown. (+1/0) lies 1.59 eV above the valence-band top and 2.63 eV below the conduction-band bottom. (0/−1) lies 1.83 eV above the valence-band top and 2.40 eV below the conduction-band bottom.", "Counting from the valence-band top, the study from r²SCAN's energies, in the same gap, has (+3/+2) at 0.43 eV; (+2/+1) at 0.58 eV; (+1/0) at 1.46 eV; (0/−1) at 1.83 eV.", "At a charge of −1, it has 1 P at 2.17 Å, where S had 1 P at 2.02 Å. At a charge of 0, with one unpaired electron and 72% of the atoms' spin on one As, it has 1 P at 2.24 Å, where S had 1 P at 2.02 Å, and lies 0.3 Å off the site. At a charge of +1, it has 1 P at 2.29 Å and 1 S at 2.40 Å, where S had 1 P at 2.02 Å, and lies 0.7 Å off the site, and one S atom has moved 0.8 Å towards the defect's site. At a charge of +3, it has 3 S at 2.34 to 2.44 Å, where S had 1 P at 2.02 Å (of which 1 P is now 3.76 Å away), and lies 2.0 Å off the site.", "At a charge of +3 it has moved so far that it is really an interstitial beside a vacancy. Only the nearest neighbours are listed, so longer bonds may be left out.", "HSE06 often makes so wide a gap too narrow, by a few tenths of an eV or, in the widest, by over 2 eV, so levels may lie further from one edge or both than is given, and one just inside the true gap may be missed."]}, "run_times": {"this_property": ["Our DFT code, r²SCAN single point (20 atoms, 24 k-points): 10 s on 4 vCPUs (AMD EPYC).", "Our DFT code, HSE06 single point with band energies (20 atoms, 12 k-points, bands at 3 k-points): 85 s on 16 vCPUs (AMD EPYC).", "Our DFT code, r²SCAN single point with band energies (20 atoms, 54 k-points, bands at 4 k-points): 8 s on 16 vCPUs (AMD EPYC).", "Our DFT code, r²SCAN DFPT Γ-point phonons, permittivity and Born charges with their ground state (20 atoms, 24 k-points, further k-points of its own for the field's response): 45 s on 16 vCPUs (AMD EPYC).", "pydefect, finite-size charge corrections, 21 runs: 2 to 3 s each on 4 vCPUs, summing to 46 s.", "Its runs, timed or not, include those on the perfect crystal, and the semilocal search for the defect's structures."]}}